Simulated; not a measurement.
{"formula": "Sr2GaPaO6", "space_group": "P2_1/c", "property": "electric field gradients and quadrupole couplings", "method": {"name": "r²SCAN", "program": "dft", "known_error": "In our tests on 74 crystals, 83 quadrupole couplings of various elements lay typically 10% from the measured ones, and within 25% four times in five, though small ones can be far off."}, "notes": ["The gradients are for atoms at rest. Vzz is the tensor's principal value of largest size. A coupling is the size of eQVzz/h, for the isotope's tabulated quadrupole moment Q (Stone, IAEA, INDC(NDS)-0833, 2021). A site's number counts its element's sites in the structure's order. The gradients are calculated with harder PAW data than usual, which can change the gradients at elements other than Pa by about a tenth.", "Spin–orbit coupling is left out, which can move the gradients at and beside Pa. In our tests it moved some heavy elements' by next to nothing, and Bi's in Bi₂Se₃ by over half.", "The remaining notes are on the crystal's structure and ground state.", "Few compounds of Pa have been made, so a missing competing phase is likelier than usual.", "Where empty 5f levels set the gap, that in r²SCAN can be far narrower than a hybrid functional's, and we haven't tested it against measurement.", "With spin–orbit coupling a gap in r²SCAN is usually too narrow, so it needn't be nearer the real one than the gap without."], "caution": "Some of these results are doubtful; see the notes after them.", "structure": {"cell": {"a": 5.791, "b": 5.804, "c": 9.999, "beta": 125.03}, "sites": [["Sr", "4e", 0.2414, 0.0278, 0.7484], ["Ga", "2a", 0, 0, 0], ["Pa", "2d", 0.5, 0, 0.5], ["O", "4e", 0.1713, 0.227, 0.4639], ["O", "4e", 0.2346, 0.7094, 0.4634], ["O", "4e", 0.3091, 0.0141, 0.2401]], "relaxed_in": "r²SCAN", "starting_structure": "a calculated one from the Alexandria database"}, "values": {"sites": {"Sr": {"Vzz_1e21_V_per_m2": -4.37, "asymmetry": 0.56, "isotope": "87Sr", "quadrupole_coupling_size_MHz": 32.3, "highest_NQR_line_MHz": 5.23}, "Ga": {"Vzz_1e21_V_per_m2": 0.32, "asymmetry": 0.67, "isotope": "69Ga", "quadrupole_coupling_size_MHz": 1.33, "highest_NQR_line_MHz": 0.714}, "Pa": {"Vzz_1e21_V_per_m2": -6.1, "asymmetry": 0.9, "Vzz_axis": "at 46° to its shortest bond (to O)"}, "O1": {"Vzz_1e21_V_per_m2": 2.56, "asymmetry": 0.59, "isotope": "17O", "quadrupole_coupling_size_MHz": 1.58, "highest_NQR_line_MHz": 0.448}, "O2": {"Vzz_1e21_V_per_m2": 2.62, "asymmetry": 0.54, "isotope": "17O", "quadrupole_coupling_size_MHz": 1.62, "highest_NQR_line_MHz": 0.463}, "O3": {"Vzz_1e21_V_per_m2": 2.68, "asymmetry": 0.44, "isotope": "17O", "quadrupole_coupling_size_MHz": 1.66, "highest_NQR_line_MHz": 0.481}}}, "ground_state": {"method": "r²SCAN", "program": "dft", "energy_above_hull_meV_per_atom": 35, "magnetic_order": "none"}, "notes_on_the_results": {"notes": ["Where the asymmetry is near 1, Vzz's sign and axis say little."]}, "run_times": {"this_property": ["r²SCAN single point with electric field gradients (20 atoms, 150 k-points, 800 eV cutoff): 27 s on 16 vCPUs (Intel Xeon)."]}}